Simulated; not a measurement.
{"material": "amorphous Y₀.₈Si₀.₂O₁.₆ on monolayer MoSe₂", "family": "amorphous insulators on monolayer channels", "design": {"channel": "MoSe2", "host": "Y", "guest": "Si", "share": 0.2, "nitrogen": 0}, "what": "one periodic stack of amorphous Y₀.₈Si₀.₂O₁.₆ and monolayer MoSe₂, with two interfaces", "formula": "Mo12Y36H8O76Se24Si9", "method": "A stack is periodic, with one perfect trigonal prismatic sheet of 12 formula units between the two faces of a film of the insulator. The film was melted and quenched alone by the learned potential PET-MAD, with every mass set to 25 u, and four hydrogens on each face, which extra anions balance (two H₂O in an oxide). Restraints kept it within 21 Å, the anions apart, and each hydrogen on an anion near its face. That potential, with D3's dispersion, laid the sheet on the film and set the stack's height. Then r²SCAN+rVV10 relaxed its atoms for up to about eight steps at Γ, and r²SCAN at one other k-point lined up the sheet and the film's middle by the potentials at their atoms. The insulator's edges are medians over 6 cells of the glass alone, which PET-MAD quenched and r²SCAN relaxed. They are from PBE0 with 1/ε∞ of exact exchange, in one snapshot of PET-MAD's zero-point and 300 K vibrations. The sheet is cut from the 2H crystal, as r²SCAN+rVV10 relaxes that. Its edges are the free sheet's in HSE06, each moved as spin–orbit coupling moves r²SCAN's. The code is our DFT code, but for the crystal, the spin–orbit shifts and the glass's ε∞, which are VASP's.", "check_against_measurements": {"summary": "This method failed its check, against 20 barriers for holes by photoemission on MoS₂ and WS₂ of one or more layers. A change of insulator was 1.31 eV off (root mean square), where 0.5 was allowed and predicting no change gives 1.28. The values were 1.0 eV off, and the worst, one each of TiO₂ and ZnO, 2.5 eV. Three changes of channel on silica were 0.95 eV off, against 0.57. Six conduction edges by internal photoemission were from 0.4 eV too low to 1.4 eV too high. These figures are from before hydrogen was tethered to the anions in the melt. The channel's gap, which the barrier for electrons subtracts, is unchecked, as are the density, the permittivity and the bonds.", "properties": {}}, "caveats": ["The barriers rest on the dipoles of the film's faces, which the potential and the assumed amount of hydrogen set, and the standard errors leave that out. The potential feels no long-range field, and nothing keeps a film unpolarised. So a stack's barriers are for the film's middle, between faces whose own can differ by 2 eV. An insulator that is grown on a sheet may meet it quite differently, and its screening of the sheet's gap isn't included.", "A stack has a gap if r²SCAN gives it over 0.3 eV at its one k-point. The others are averaged in, and the mean is unsound if they are the majority.", "By our own rule, a cell is partly crystallised if its cations' strongest Bragg peak is over half a perfect crystal's. Glassy ones have 0.15 to 0.4 of it, and some lie between.", "The hybrid's gaps of these glasses can miss those of real films by about 2 eV either way. Silica's is 9.9 eV against a measured 8.9 (Afanas'ev and Stesmans, 2000).", "The quick quench leaves defects in some films, such as molecules of water, or silicon with under four anions."], "this_stack": {"electron_barrier_ev": 3.114, "hole_barrier_ev": 1.357, "r2scan_gap_at_one_k_point_ev": 1.392}, "mean_of_all_stacks": {"electron_barrier_ev": 2.972, "hole_barrier_ev": 1.5, "percent_with_a_gap": 100.0}, "partly_crystallised": false, "strongest_bragg_peak_of_the_cations": 0.244, "closest_pair_across_without_hydrogen": {"atoms": "Se–O", "angstrom": 2.87}, "hydrogens_on_no_anion": 0, "oxygens_with_two_or_more_hydrogens": 0, "silicons_with_under_four_anions": 0, "quench_ps": 13.8, "structure_from_learned_potential": {"lattice_angstrom": [[11.46, 0.0, 0.0], [-5.73, 9.924, 0.0], [0.0, 0.0, 25.667]], "sites_fractional": [["Mo", 0.1589, 0.6439, 0.0689], ["Se", 0.827, 0.3116, 0.0027], ["Se", 0.8285, 0.3142, 0.1313], ["Mo", 0.3269, 0.9784, 0.0683], ["Se", 0.9956, 0.6468, 0.003], ["Se", 0.9915, 0.6453, 0.1325], ["Mo", 0.1613, 0.1458, 0.0674], ["Se", 0.8278, 0.8129, 0.0027], ["Se", 0.828, 0.8152, 0.1308], ["Mo", 0.3273, 0.478, 0.0681], ["Se", 0.9949, 0.1464, 0.0026], ["Se", 0.9943, 0.1455, 0.1318], ["Mo", 0.4945, 0.8114, 0.0688], ["Se", 0.1614, 0.4798, 0.0038], ["Se", 0.1601, 0.4773, 0.1326], ["Mo", 0.4921, 0.311, 0.0667], ["Se", 0.162, 0.9788, 0.0031], ["Se", 0.1604, 0.9791, 0.132], ["Mo", 0.6602, 0.6453, 0.0672], ["Se", 0.3267, 0.3126, 0.0026], ["Se", 0.3272, 0.3112, 0.1323], ["Mo", 0.828, 0.9809, 0.0668], ["Se", 0.4934, 0.6455, 0.0034], ["Se", 0.4944, 0.6442, 0.1325], ["Mo", 0.6603, 0.1458, 0.0678], ["Se", 0.3265, 0.8092, 0.0057], ["Se", 0.3268, 0.8116, 0.1332], ["Mo", 0.8279, 0.4794, 0.0666], ["Se", 0.4935, 0.1441, 0.0035], ["Se", 0.4927, 0.1463, 0.1321], ["Mo", 0.995, 0.8131, 0.0675], ["Se", 0.6604, 0.479, 0.0023], ["Se", 0.6595, 0.4759, 0.1294], ["Mo", 0.9949, 0.3123, 0.0675], ["Se", 0.6584, 0.9782, 0.0034], ["Se", 0.6623, 0.9804, 0.1319], ["O", 0.0111, 0.4194, 0.7838], ["Y", 0.171, 0.9822, 0.6796], ["O", 0.6718, 0.5782, 0.5509], ["O", 0.3555, 0.665, 0.7353], ["Y", 0.4487, 0.1459, 0.2743], ["Y", 0.7156, 0.7719, 0.5175], ["Y", 0.4413, 0.8727, 0.3411], ["Si", 0.0034, 0.9882, 0.5916], ["O", 0.9453, 0.7778, 0.276], ["Y", 0.8976, 0.646, 0.5827], ["O", 0.3863, 0.8905, 0.4202], ["Y", 0.8315, 0.9059, 0.7619], ["O", 0.2, 0.0224, 0.3736], ["O", 0.0764, 0.0584, 0.5375], ["O", 0.1457, 0.1954, 0.8744], ["Y", 0.5799, 0.1928, 0.6598], ["O", 0.2738, 0.6131, 0.5191], ["O", 0.4313, 0.9082, 0.8176], ["Si", 0.3578, 0.9027, 0.6278], ["O", 0.2375, 0.9735, 0.4852], ["O", 0.2464, 0.8267, 0.6738], ["O", 0.6068, 0.122, 0.7398], ["O", 0.3419, 0.9281, 0.2846], ["Y", 0.2582, 0.7907, 0.481], ["O", 0.4801, 0.3939, 0.7758], ["O", 0.9951, 0.5266, 0.6284], ["O", 0.2894, 0.5811, 0.6228], ["O", 0.3882, 0.1805, 0.7107], ["Y", 0.5603, 0.4837, 0.6179], ["O", 0.5967, 0.6791, 0.6673], ["O", 0.5216, 0.7485, 0.5665], ["O", 0.669, 0.6623, 0.3221], ["O", 0.9681, 0.6141, 0.7274], ["O", 0.9922, 0.3647, 0.8775], ["Y", 0.8895, 0.6235, 0.4476], ["Y", 0.6964, 0.3047, 0.5141], ["O", 0.2093, 0.6924, 0.3395], ["O", 0.7771, 0.5849, 0.6541], ["O", 0.5083, 0.9493, 0.6503], ["Y", 0.9752, 0.7206, 0.8009], ["Y", 0.5165, 0.6035, 0.742], ["Si", 0.3415, 0.9584, 0.8449], ["O", 0.2732, 0.3025, 0.4658], ["Y", 0.1543, 0.0498, 0.8185], ["O", 0.7077, 0.3949, 0.7228], ["O", 0.0812, 0.6203, 0.4468], ["O", 0.0463, 0.1478, 0.4099], ["O", 0.0988, 0.1079, 0.6359], ["O", 0.6096, 0.8813, 0.2677], ["Y", 0.7598, 0.0999, 0.3051], ["O", 0.8843, 0.5282, 0.3614], ["O", 0.8147, 0.9386, 0.4611], ["O", 0.93, 0.8793, 0.84], ["O", 0.3746, 0.1098, 0.8263], ["O", 0.7454, 0.9902, 0.7068], ["O", 0.6547, 0.1645, 0.2452], ["O", 0.4719, 0.2294, 0.4987], ["Y", 0.5122, 0.8873, 0.7481], ["O", 0.775, 0.6531, 0.7545], ["Si", 0.8063, 0.5588, 0.7132], ["Y", 0.503, 0.4286, 0.4711], ["O", 0.6025, 0.3179, 0.5977], ["O", 0.857, 0.2644, 0.3624], ["O", 0.8038, 0.2556, 0.649], ["O", 0.0485, 0.3686, 0.6848], ["Y", 0.1383, 0.1408, 0.3223], ["Y", 0.0436, 0.4428, 0.5106], ["O", 0.9238, 0.8013, 0.3988], ["O", 0.9146, 0.0431, 0.289], ["O", 0.6742, 0.9531, 0.3687], ["Y", 0.7916, 0.5731, 0.2935], ["O", 0.9341, 0.1264, 0.7851], ["Y", 0.7925, 0.834, 0.2596], ["Y", 0.4071, 0.0979, 0.424], ["Y", 0.809, 0.1257, 0.4346], ["O", 0.6352, 0.1675, 0.4432], ["Y", 0.1591, 0.6016, 0.6965], ["Si", 0.3573, 0.6758, 0.5721], ["O", 0.0299, 0.3356, 0.5861], ["O", 0.105, 0.3931, 0.4361], ["O", 0.365, 0.9705, 0.9079], ["O", 0.3531, 0.0399, 0.6152], ["Y", 0.14, 0.8463, 0.3201], ["Y", 0.6585, 0.8705, 0.6358], ["O", 0.0462, 0.9254, 0.7484], ["O", 0.2434, 0.3563, 0.3637], ["O", 0.7673, 0.2877, 0.8197], ["O", 0.2176, 0.2304, 0.7644], ["Y", 0.3035, 0.1471, 0.5472], ["Y", 0.2048, 0.344, 0.627], ["Y", 0.1002, 0.3006, 0.8124], ["O", 0.7021, 0.4392, 0.4513], ["Y", 0.577, 0.2592, 0.7886], ["Y", 0.0639, 0.5069, 0.3737], ["O", 0.3604, 0.3521, 0.578], ["Y", 0.7294, 0.7993, 0.3915], ["Y", 0.6872, 0.3183, 0.378], ["Y", 0.0399, 0.9687, 0.4539], ["O", 0.7121, 0.6295, 0.2206], ["O", 0.6218, 0.7944, 0.7817], ["O", 0.3281, 0.8098, 0.576], ["O", 0.8964, 0.509, 0.5256], ["O", 0.4799, 0.3198, 0.3961], ["O", 0.9144, 0.7718, 0.5094], ["O", 0.8576, 0.2554, 0.5004], ["O", 0.5327, 0.1093, 0.3446], ["Si", 0.9147, 0.4128, 0.8326], ["Y", 0.8306, 0.2089, 0.7355], ["Si", 0.1728, 0.3019, 0.4215], ["O", 0.9183, 0.5479, 0.8486], ["O", 0.8397, 0.9251, 0.5902], ["O", 0.1723, 0.0171, 0.2624], ["Si", 0.3628, 0.2985, 0.7346], ["O", 0.6167, 0.3756, 0.3028], ["Y", 0.4624, 0.4263, 0.3326], ["O", 0.0336, 0.8691, 0.6134], ["O", 0.6065, 0.6486, 0.4479], ["O", 0.3412, 0.2627, 0.2858], ["O", 0.1798, 0.8688, 0.8315], ["Si", 0.9576, 0.3702, 0.6335], ["O", 0.3706, 0.4019, 0.6893], ["H", 0.1068, 0.962, 0.2368], ["H", 0.6184, 0.5778, 0.2118], ["H", 0.5689, 0.8891, 0.236], ["H", 0.6928, 0.2005, 0.2116], ["H", 0.9558, 0.3412, 0.9123], ["H", 0.1259, 0.1886, 0.911], ["H", 0.8881, 0.8693, 0.8735], ["H", 0.3918, 0.9095, 0.9218]]}, "structure_after_r2scan": {"lattice_angstrom": [[11.46, 0.0, 0.0], [-5.73, 9.924, 0.0], [0.0, 0.0, 25.667]], "sites_fractional": [["Mo", 0.103, 0.6434, 0.0653], ["Se", 0.7705, 0.3108, 0.9993], ["Se", 0.7718, 0.3122, 0.1279], ["Mo", 0.2708, 0.9763, 0.065], ["Se", 0.9384, 0.6448, 0.9995], ["Se", 0.936, 0.6435, 0.1298], ["Mo", 0.1042, 0.1434, 0.0644], ["Se", 0.7709, 0.8103, 0.9998], ["Se", 0.7711, 0.8133, 0.1288], ["Mo", 0.2711, 0.4768, 0.0651], ["Se", 0.9381, 0.1439, 0.9993], ["Se", 0.9375, 0.1439, 0.1291], ["Mo", 0.4365, 0.8097, 0.0649], ["Se", 0.106, 0.4791, 0.0004], ["Se", 0.1036, 0.4761, 0.1297], ["Mo", 0.4358, 0.3084, 0.0638], ["Se", 0.1048, 0.9764, 0.9997], ["Se", 0.104, 0.977, 0.1295], ["Mo", 0.6036, 0.6436, 0.0646], ["Se", 0.2704, 0.3108, 0.9996], ["Se", 0.2706, 0.3091, 0.1295], ["Mo", 0.7707, 0.9782, 0.0639], ["Se", 0.4368, 0.6434, 0.0001], ["Se", 0.4378, 0.6434, 0.1299], ["Mo", 0.6032, 0.1435, 0.0641], ["Se", 0.2686, 0.8083, 0.0006], ["Se", 0.2703, 0.8099, 0.1303], ["Mo", 0.771, 0.4784, 0.0639], ["Se", 0.436, 0.1423, 0.9994], ["Se", 0.4376, 0.1437, 0.1296], ["Mo", 0.9378, 0.8105, 0.0647], ["Se", 0.6032, 0.477, 0.9992], ["Se", 0.6012, 0.4736, 0.1274], ["Mo", 0.9383, 0.3108, 0.0641], ["Se", 0.6029, 0.9764, 0.9998], ["Se", 0.604, 0.9774, 0.1289], ["O", 0.9556, 0.3601, 0.7888], ["Y", 0.1928, 0.9875, 0.6815], ["O", 0.6946, 0.5862, 0.5532], ["O", 0.3705, 0.6649, 0.7342], ["Y", 0.4679, 0.1486, 0.2762], ["Y", 0.7389, 0.7778, 0.5168], ["Y", 0.4569, 0.8749, 0.3418], ["Si", 0.0247, 0.9924, 0.5928], ["O", 0.9628, 0.7805, 0.2758], ["Y", 0.9162, 0.6507, 0.5829], ["O", 0.3992, 0.8933, 0.4199], ["Y", 0.842, 0.8861, 0.7602], ["O", 0.2228, 0.0294, 0.3742], ["O", 0.0984, 0.0644, 0.539], ["O", 0.1336, 0.184, 0.8778], ["Y", 0.6032, 0.2043, 0.6632], ["O", 0.2894, 0.6187, 0.5191], ["O", 0.4096, 0.899, 0.8047], ["Si", 0.3817, 0.9112, 0.6282], ["O", 0.2579, 0.9801, 0.4863], ["O", 0.2681, 0.8337, 0.6733], ["O", 0.6382, 0.1276, 0.7437], ["O", 0.3566, 0.932, 0.2861], ["Y", 0.272, 0.7945, 0.4812], ["O", 0.4945, 0.3964, 0.778], ["O", 0.0161, 0.5312, 0.6267], ["O", 0.3084, 0.5873, 0.6223], ["O", 0.3993, 0.1805, 0.7148], ["Y", 0.5816, 0.4882, 0.6194], ["O", 0.6144, 0.6783, 0.6698], ["O", 0.5392, 0.7481, 0.5654], ["O", 0.6888, 0.6666, 0.3206], ["O", 0.9869, 0.6065, 0.7297], ["O", 0.9763, 0.3345, 0.8816], ["Y", 0.9054, 0.6269, 0.4478], ["Y", 0.715, 0.3074, 0.5151], ["O", 0.2238, 0.6947, 0.34], ["O", 0.8007, 0.5884, 0.6558], ["O", 0.5301, 0.9532, 0.6518], ["Y", 0.9983, 0.7182, 0.8037], ["Y", 0.5237, 0.6006, 0.7435], ["Si", 0.3491, 0.9575, 0.8457], ["O", 0.2946, 0.3099, 0.4656], ["Y", 0.1573, 0.0478, 0.8215], ["O", 0.7183, 0.3947, 0.7235], ["O", 0.097, 0.6238, 0.447], ["O", 0.0681, 0.1531, 0.4097], ["O", 0.1157, 0.1111, 0.6379], ["O", 0.6247, 0.8821, 0.2667], ["Y", 0.7715, 0.0992, 0.306], ["O", 0.9006, 0.5307, 0.3624], ["O", 0.8364, 0.9435, 0.4602], ["O", 0.9345, 0.8674, 0.8396], ["O", 0.3809, 0.1101, 0.8305], ["O", 0.761, 0.9777, 0.7049], ["O", 0.6654, 0.1593, 0.244], ["O", 0.4916, 0.2355, 0.4992], ["Y", 0.5301, 0.8892, 0.7463], ["O", 0.7993, 0.6541, 0.7564], ["Si", 0.8261, 0.5574, 0.7149], ["Y", 0.5238, 0.4321, 0.4706], ["O", 0.6232, 0.3226, 0.5994], ["O", 0.8731, 0.2657, 0.3624], ["O", 0.8234, 0.2588, 0.6474], ["O", 0.0666, 0.3743, 0.686], ["Y", 0.1554, 0.1432, 0.3232], ["Y", 0.0605, 0.4463, 0.5115], ["O", 0.949, 0.8079, 0.398], ["O", 0.924, 0.0365, 0.2926], ["O", 0.6884, 0.9534, 0.3695], ["Y", 0.8122, 0.5759, 0.2943], ["O", 0.9511, 0.1079, 0.7827], ["Y", 0.8055, 0.832, 0.2598], ["Y", 0.425, 0.1018, 0.4248], ["Y", 0.8271, 0.1294, 0.4349], ["O", 0.6532, 0.1697, 0.444], ["Y", 0.182, 0.6117, 0.6925], ["Si", 0.3758, 0.6813, 0.5714], ["O", 0.0509, 0.3389, 0.5869], ["O", 0.1231, 0.3971, 0.4365], ["O", 0.4146, 0.9624, 0.9036], ["O", 0.3781, 0.0491, 0.6168], ["Y", 0.156, 0.85, 0.3222], ["Y", 0.6748, 0.8658, 0.6344], ["O", 0.07, 0.9205, 0.7507], ["O", 0.2643, 0.3632, 0.364], ["O", 0.7384, 0.3095, 0.8475], ["O", 0.2311, 0.2365, 0.7699], ["Y", 0.3255, 0.1521, 0.5488], ["Y", 0.2248, 0.3472, 0.628], ["Y", 0.0923, 0.2893, 0.8151], ["O", 0.7205, 0.4401, 0.4519], ["Y", 0.5847, 0.2577, 0.7917], ["Y", 0.0803, 0.5099, 0.3745], ["O", 0.3809, 0.3562, 0.5801], ["Y", 0.755, 0.8072, 0.3903], ["Y", 0.7056, 0.3208, 0.3788], ["Y", 0.0616, 0.9748, 0.4549], ["O", 0.7374, 0.6289, 0.2181], ["O", 0.6332, 0.7931, 0.7828], ["O", 0.3524, 0.8187, 0.5759], ["O", 0.9134, 0.5128, 0.5257], ["O", 0.4991, 0.322, 0.3959], ["O", 0.9361, 0.7785, 0.5091], ["O", 0.8763, 0.259, 0.5009], ["O", 0.556, 0.1111, 0.3446], ["Si", 0.8983, 0.3953, 0.842], ["Y", 0.8524, 0.1919, 0.7283], ["Si", 0.193, 0.3077, 0.4216], ["O", 0.9613, 0.5529, 0.8515], ["O", 0.8602, 0.9258, 0.5905], ["O", 0.1807, 0.0179, 0.2626], ["Si", 0.3735, 0.2994, 0.7384], ["O", 0.6358, 0.3793, 0.3029], ["Y", 0.4797, 0.4281, 0.3322], ["O", 0.0561, 0.874, 0.6141], ["O", 0.6389, 0.6529, 0.447], ["O", 0.3584, 0.2638, 0.286], ["O", 0.1844, 0.8744, 0.8462], ["Si", 0.978, 0.3751, 0.6335], ["O", 0.3818, 0.4006, 0.6918], ["H", 0.1043, 0.9486, 0.244], ["H", 0.6417, 0.5699, 0.2143], ["H", 0.5844, 0.8948, 0.2358], ["H", 0.704, 0.199, 0.2108], ["H", 0.9713, 0.3416, 0.9189], ["H", 0.0867, 0.1608, 0.9106], ["H", 0.8878, 0.8554, 0.872], ["H", 0.4661, 0.9169, 0.9031]]}, "definitions": "The barrier for holes is the channel's valence edge less the insulator's, and that for electrons is the insulator's conduction edge less the channel's. By our own rule, the glass's valence edge passes over one filled level for every 20 anions, which in oxides usually puts it 0.2 to 0.7 eV under the highest, and with nitrogen can put it further. Its conduction edge passes over up to as many empty levels that are spread over fewer than ten atoms.", "run_times": ["r²SCAN and HSE06 on the channel in our DFT code, 2 runs (3 to 12 atoms): 10 to 58 s each on 16 vCPUs (AMD EPYC).", "melt, quench and vibrations of the glass with PET-MAD, 6 runs (104 atoms): 2,905 to 3,006 s each on 4 vCPUs (AMD EPYC).", "r²SCAN relaxation of the glass in our DFT code, 6 runs (104 atoms): 149 to 583 s each on 16 vCPUs (AMD EPYC, Intel Xeon).", "levels of the glass in our DFT code, once with HSE06 and twice with dielectric-dependent PBE0, 6 runs (104 atoms): 224 to 432 s each on 16 vCPUs (AMD EPYC, Intel Xeon).", "melt and quench of the film with PET-MAD, 16 runs (129 atoms): 1,687 to 2,812 s each on 4 vCPUs (AMD EPYC).", "relaxation of the sheet on the film with PET-MAD and D3, 16 runs (165 atoms): 258 to 658 s each on 4 vCPUs (AMD EPYC, Intel Xeon).", "r²SCAN+rVV10 relaxation of the stack in our DFT code, 16 runs (165 atoms): 58 to 245 s each on 16 vCPUs (AMD EPYC, Intel Xeon)."]}